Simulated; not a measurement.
{"formula": "Tl3Cd2NpSe6", "space_group": "C2/m", "property": "relaxed structure and formation energy", "method": {"name": "r²SCAN+rVV10", "program": "dft", "known_error": "On compounds of Pa to Cm in our tests, with or without rVV10, it missed over 50 measured formation enthalpies by 0.07 to 0.08 eV per atom and 147 volumes by 2.2% on average."}, "notes": ["A learned potential took the relaxation's first steps, and DFT finished it. No distortion of lower symmetry was looked for, except any that an order of spins or orbitals brings, so the crystal may be unstable against one.", "The hull is built from a list of measured and predicted phases of these elements, in the same method. Most of those were relaxed by a learned potential and then loosely by DFT, which in a few left the potential's cell as it was.", "In our tests the cohesive energies of Th to Cm missed by up to 1 eV per atom.", "Without spin–orbit coupling, which lowers free atoms of Tl, Pb, Bi and Po, the cohesive energy is too high.", "A label such as Tl1 counts that element's sites, in the structure's order.", "Our list of phases has no other structure of this formula, so none was compared.", "A partly filled 5f shell has several states in r²SCAN, and a calculation can end in one that is up to 0.1 eV per atom above the lowest, with another gap and another ranking of the magnetic orders.", "The moments on neptunium are the spins alone, without the orbital moment, which opposes the spin and is usually as large or larger. The real moments on neptunium, and their order, may be quite different, or they may vanish.", "Neptunium has no stable isotope, so this crystal is radioactive.", "r²SCAN+rVV10 can choose the wrong magnetic order, or give one to a crystal that really has none."], "structure": {"cell": {"a": 6.973, "b": 12.104, "c": 8.013, "beta": 106.64}, "sites": [["Tl", "2a", 0, 0, 0], ["Tl", "4g", 0, 0.3304, 0], ["Cd", "4h", 0, 0.1656, 0.5], ["Np", "2d", 0, 0.5, 0.5], ["Se", "4i", 0.247, 0, 0.7139], ["Se", "8j", 0.2325, 0.3379, 0.7073]], "relaxed_in": "r²SCAN+rVV10", "before_relaxation": {"source": "a calculated one from the Alexandria database", "space_group": "C2/m", "cell": {"a": 7.085, "b": 12.329, "c": 8.074, "beta": 106.73}, "sites": [["Tl", "2a", 0, 0, 0], ["Tl", "4g", 0, 0.3321, 0], ["Cd", "4h", 0, 0.1658, 0.5], ["Np", "2d", 0, 0.5, 0.5], ["Se", "4i", 0.249, 0, 0.7113], ["Se", "8j", 0.2307, 0.3392, 0.7051]]}}, "values": {"formation_energy_eV_per_atom": -0.784, "energy_above_hull_meV_per_atom": 58, "cohesive_energy_eV_per_atom": 3.35, "band_gap_eV": 0.24, "gap_is_direct": false, "least_direct_gap_eV": 0.44, "density_g_per_cm3": 7.94, "volume_Å3_per_atom": 27.0, "magnetic_order": "antiferromagnetic", "kind_of_order_is_decided_in_this_method": true, "net_moment_μB_per_formula_unit": 0.0, "dimensions_of_bonding": 3, "is_polar": false, "nearest_neighbours_Å": {"Np–Se": 2.77, "Cd–Se": 2.83, "Tl–Se": 3.2}, "neighbours": {"Tl1": "6 Se (4 at 3.21 and 2 at 3.24 Å) [TlSe₆ octahedron, angles 75 to 105°]", "Tl2": "6 Se (2 at 3.20, 2 at 3.21 and 2 at 3.26 Å) [TlSe₆ octahedron, angles 75 to 104°]", "Cd": "6 Se (2 at 2.83, 2 at 2.86 and 2 at 2.87 Å) [CdSe₆ octahedron]", "Np": "6 Se (4 at 2.77 and 2 at 2.79 Å) [NpSe₆ octahedron]", "Se1": "1 Np at 2.79 Å, 2 Cd at 2.87 Å and 3 Tl (2 at 3.20 and 1 at 3.24 Å)", "Se2": "1 Np at 2.77 Å, 2 Cd at 2.83 and 2.86 Å and 3 Tl (2 at 3.21 and 1 at 3.26 Å)"}, "shortest_distances_of_other_pairs_Å": {"Tl–Tl": 3.99}, "lowest_mixture_of_other_formulas": [{"formula": "Tl4NpSe4", "space_group": "C2/m", "share_of_atoms": 0.45, "formation_energy_eV_per_atom": -0.881, "structure_is_from": "Alexandria"}, {"formula": "CdSe", "space_group": "P6_3mc", "share_of_atoms": 0.333, "formation_energy_eV_per_atom": -0.726, "structure_is_from": "the Materials Project"}, {"formula": "Np2Se5", "space_group": "P4_2/nmc", "share_of_atoms": 0.117, "formation_energy_eV_per_atom": -1.431, "structure_is_from": "the Materials Project"}, {"formula": "TlSe", "space_group": "I4/mcm", "share_of_atoms": 0.1, "formation_energy_eV_per_atom": -0.371, "structure_is_from": "the Materials Project"}], "energy_above_that_mixture_meV_per_atom": 58}, "notes_on_the_results": {"notes": ["Through its 6 Se, each Tl shares edges with 6 Tl, 4 Cd and 2 Np, and corners with 4 Cd and 2 Np. Through its 6 Se, Cd shares edges with 6 Tl, 3 Cd and 3 Np, and corners with 6 Tl. Through its 6 Se, Np shares edges with 6 Tl and 6 Cd, and corners with 6 Tl.", "The formation energy is relative to hcp Tl, hcp Cd, α-Np and trigonal Se.", "Its gap is called direct or indirect in the zone of the magnetic cell, which is twice as large as the crystal's primitive cell and folds its bands. r²SCAN puts the filled 5f levels of neptunium too high and the empty ones too low, so the real gap may be much wider than r²SCAN's. The calculation leaves out spin–orbit coupling, which may narrow or close its gap. In our tests on 202 insulators with thallium, it took 0.15 eV off the gap in the median, and up to 1.0.", "A further run with spin–orbit coupling isn't counted, since we couldn't show that it has the same state of the electrons.", "The electrons can settle in several states here, whose bands differ. The runs for the bands were checked against the state that gives the energy, by their energy and their gap on its k-mesh.", "A further start on the same structure and k-points, with the DFT code's light search for a lower state, ended at the same energy. That search tries few states, and is no full test of this one's stability, so there may be a lower one, with other bands."]}, "run_times": {"relaxation_and_ground_state": ["The learned potential PET-OMat, first guess at the structure, which DFT may not use (12 atoms): 8 s on 4 vCPUs (AMD EPYC).", "r²SCAN+rVV10 single point (12 atoms, 30 k-points, spin-polarised): 2.8 min on 4 vCPUs (Intel Xeon).", "r²SCAN+rVV10 single point, 9 runs (light settings): from 19 s (12 atoms, 180 k-points) to 3.0 min (24 atoms, 90 k-points, spin-polarised) on 16 vCPUs (Intel Xeon), summing to 13 min.", "r²SCAN+rVV10 relaxation, 3 runs (spin-polarised): from 3.6 min (12 atoms, 108 k-points, 8 steps) to 8.8 min (24 atoms, 147 k-points, 4 steps) on 16 vCPUs (Intel Xeon), summing to 16 min.", "r²SCAN+rVV10 single point with band energies, 5 runs (24 atoms, 147 k-points, spin-polarised): from 4.1 min (bands at 10 k-points) to 15 min (bands at 79 k-points) on 16 vCPUs (Intel Xeon), summing to 50 min.", "r²SCAN+rVV10 single point with density of states (24 atoms, 30 k-points, 240-point k-mesh for the density of states, spin-polarised): 3.4 min on 16 vCPUs (Intel Xeon).", "r²SCAN+rVV10+SOC single point with density of states (24 atoms, 30 k-points, 240-point k-mesh for the density of states): 38 min on 16 vCPUs (Intel Xeon).", "r²SCAN+rVV10+SOC single point with band energies (24 atoms, 30 k-points, bands at 13 k-points): 38 min on 16 vCPUs (Intel Xeon).", "r²SCAN+rVV10 single point with a light search for a lower state (24 atoms, 147 k-points, spin-polarised): 5.1 min on 16 vCPUs (Intel Xeon).", "Together these used 44 vCPU-hours."]}}